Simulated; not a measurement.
{"formula": "Tl2V5O13", "space_group": "I4mm", "property": "orbital make-up of the electronic states", "method": {"name": "r²SCAN+U (U = 1 eV on V), with Löwdin's projections of the states", "program": "our DFT code", "known_error": "In our tests on eleven compounds of Cr to Ni, VASP's U, which acts on other orbitals than our DFT code's, gave the d states 1 to 9 points more of the valence edge, in one made the lowest empty state another band's, and moved the d states' centre up by up to 0.4 eV and the anion's p down by up to 0.6 in the five where those were compared, while another choice of orbitals often changes a share by 10 to 60% of itself."}, "notes": ["Our DFT code projects the states on free atoms' orbitals, made orthogonal by Löwdin's method, and our own script averages over energy, so counts and shares are approximate.", "A shell's centre is the mean energy of the middle 80% of its filled states, over all its element's atoms, and its marks are the means around their 10% and 90% points. Its count includes its share of the bonds, so a formally empty shell has one too.", "What a shell has below the lowest energy that is counted, as in the 2s bands of N, O and F, is left out, so its count can be short.", "Energies are from the valence-band top, and states are counted down to −12 eV, or −17 for Tl 6s. A shell may have gaps between its marks, so its centre is a mean and needn't be a level. Weight in a distant band can pull a mark far out, and the centre too.", "The U lowers the filled states of the shell that it acts on and raises the empty ones, so these figures depend on its size.", "The shares of the highest filled and the lowest empty state are means over any states that are degenerate with them. Those within 0.3 eV can differ, since a flatter band nearby can outweigh that state.", "The rest of the states lies in shells that aren't named, such as most elements' outer s, or in no orbital, as between the atoms. Most metals' empty p shells aren't projected on, so their neighbours' counts and shares take in part of that weight.", "These states are calculated without spin–orbit coupling, which would split Tl 6p.", "The remaining notes are on the crystal's structure and ground state.", "r²SCAN+U can choose the wrong magnetic order, or give one to a crystal that really has none.", "A U can give moments to a compound with one d electron that really has none, as it does the metal SrVO₃, and VO₂, whose ions really pair."], "caution": "The crystal's structure or ground state is in some doubt; see the notes after the results.", "values": {"filled_shells": {"Tl 6s": {"electrons_per_atom": 1.9, "centre_eV": -3.7, "lower_mark_eV": -6.0, "upper_mark_eV": -2.1}, "Tl 6p": {"electrons_per_atom": 0.4, "centre_eV": -4.4, "lower_mark_eV": -5.3, "upper_mark_eV": -2.9}, "V 3d": {"electrons_per_atom": 2.9, "centre_eV": -4.6, "lower_mark_eV": -6.0, "upper_mark_eV": -2.2}, "O 2p": {"electrons_per_atom": 4.7, "centre_eV": -3.83, "lower_mark_eV": -5.7, "upper_mark_eV": -2.1}}, "shares_within_0.3_eV_of_the_valence_band_top_percent": {"V 3d": 84, "O 2p": 15, "the rest": 1}, "shares_within_0.3_eV_of_the_conduction_band_bottom_percent": {"V 3d": 78, "O 2p": 17, "Tl 6p": 1, "the rest": 5}, "shares_of_the_highest_filled_state_percent": {"V 3d": 82, "O 2p": 16, "the rest": 1}, "shares_of_the_lowest_empty_state_percent": {"V 3d": 82, "O 2p": 11, "the rest": 6}}, "structure": {"cell": {"a": 7.782, "c": 10.732}, "sites": [["Tl", "4b", 0, 0.5, 0], ["V", "2a", 0, 0, 0.0905], ["V", "8c", 0.2222, 0.2222, 0.7508], ["O", "2a", 0, 0, 0.9411], ["O", "8c", 0.1685, 0.1685, 0.1397], ["O", "8c", 0.2158, 0.2158, 0.3863], ["O", "8d", 0.2719, 0, 0.7271]], "relaxed_in": "r²SCAN+U (U = 1 eV on V)", "starting_structure": "a calculated one from the Open Quantum Materials Database"}, "ground_state": {"method": "r²SCAN+U", "program": "our DFT code", "energy_above_hull_meV_per_atom": 9, "magnetic_order": "antiferromagnetic"}, "notes_on_the_results": {"notes": ["The remaining notes are on the crystal's structure and ground state.", "The electrons with a U may settle in several states, and this is the lowest that a search found in this cell."]}, "run_times": {"this_property": ["Our DFT code, r²SCAN+U single point with density of states (40 atoms, 48 k-points, 320-point k-mesh for the density of states, spin-polarised): 9.7 min on 16 vCPUs (Intel Xeon)."]}}